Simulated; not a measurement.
{"formula": "In4As3P", "space_group": "Pmm2", "property": "self-trapping of a carrier as a small polaron", "of": {"carrier": "electron"}, "method": {"name": "r²SCAN+rVV10 supercell at one k-point, searched from several distortions in PBEsol, with the carrier's self-interaction avoided by taking its energy from an orbital of the distorted, neutral cell and its forces from a run with a twentieth of it", "program": "VASP 6.6.1, with our DFT code for the permittivities", "known_error": "In 34 cases in oxides and halides, of which only three were free holes, it agreed with measurement on whether a carrier traps itself."}, "notes": ["A starting distortion around a single atom was calculated for In, and for no other element.", "Only a few of the crystal's bonds and sites were distorted, so a trap elsewhere isn't ruled out."], "caution": "The crystal's structure or ground state is in some doubt; see the notes after the results.", "values": {"trapping_energy_eV": 0.0}, "structure": {"cell": {"a": 4.264, "b": 8.531, "c": 6.032}, "sites": [["In", "1a", 0, 0, 0], ["In", "1b", 0, 0.5, 0.0151], ["In", "2h", 0.5, 0.2559, 0.4998], ["As", "1c", 0.5, 0, 0.2544], ["As", "2g", 0, 0.2536, 0.7538], ["P", "1d", 0.5, 0.5, 0.2532]], "relaxed_in": "r²SCAN+rVV10", "starting_structure": "a calculated one from the Materials Project"}, "ground_state": {"method": "r²SCAN+rVV10", "program": "our DFT code", "energy_above_hull_meV_per_atom": 2, "magnetic_order": "none"}, "notes_on_the_results": {"notes": ["The supercell has 48 atoms, and its images lie 10.4 Å apart. In that cell, at one mean-value k-point, away from Γ, VASP relaxed four starting distortions with PBEsol, in which none bound the electron, and then the likeliest of them with r²SCAN+rVV10. In r²SCAN+rVV10, at that k-point, the undistorted cell's lowest empty orbital is 44% on As, 39% on In and 17% on P, counting only what lies within spheres about the atoms, which would miss much of it if it is s-like.", "No self-trapped electron was found. From the likeliest starting structure it spread too far to count as localised in both functionals, even when the forces that it exerts on the atoms were artificially increased. So the trapping energy is given as 0. A large polaron, wider than the cell, isn't ruled out.", "The remaining notes are on the crystal's structure and ground state.", "In r²SCAN+rVV10, a gap as narrow as this crystal's is often half the real one, or less."]}, "run_times": {"this_property": ["Our DFT code, r²SCAN single point, 2 runs (8 atoms): 10 s (54 k-points) and 20 s (180 k-points) on 4 vCPUs (AMD EPYC).", "Our DFT code, r²SCAN single point with band energies (8 atoms, 108 k-points, bands at 135 k-points): 10 s on 16 vCPUs (AMD EPYC).", "Our DFT code, r²SCAN single point with band energies, 2 runs (8 atoms, 108 k-points): 11 s (bands at 5 k-points) and 14 s (bands at 17 k-points) on 4 vCPUs (AMD EPYC).", "Our DFT code, r²SCAN DFPT permittivity and Born charges with their ground state (8 atoms, 54 k-points): 87 s on 16 vCPUs (AMD EPYC).", "Our DFT code, r²SCAN DFPT Γ-point phonons with their ground state (8 atoms, 54 k-points): 7.7 min on 16 vCPUs (AMD EPYC)."]}}